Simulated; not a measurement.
{"material": "amorphous SiO₂/largely crystalline HfO₂ with an oxide layer of 50% La and 50% U", "family": "dipole layers between amorphous silica and largely crystalline hafnia", "design": {"dopant": "U", "codopant": "La", "share": 50}, "added_cations_1e14_per_cm2": {"La": 3.63, "U": 3.63}, "method": "Learned potentials made this structure. NEP89 quenched the two films, and PET-MAD relaxed them, and then, with every mass set to 25 u, melted the middle of the stack at 5000 K, held it at 3200 K for 4.5 ps, cooled it to 1400 K in 9 ps and then to 100 K, and relaxed it. r²SCAN at 500 eV (PAW, Γ point, dipole correction) then relaxed it for up to 12 steps, towards 0.12 eV/Å. Atoms tagged 0 stayed where the potentials put them, and those tagged 2 moved as one body. The undoped stacks' and crystalline oxides' values were calculated beforehand in the DFT code, with the same PAW files. A threshold shift is the vacuum step of a blank, which is the same stack with a layer of HfO₂, less this stack's.", "check_against_measurements": "This method missed its check: for six elements, differences between mean shifts were 0.32 V off, where 0.25 was allowed and predicting no change gives 0.44. That supports a large change's direction, and not its size. The other quantities are unchecked. No measured shift was compared for U.", "limits": "There is no silicon channel, gate metal or fixed charge, and the layer was put at the interface by hand. The potentials have no explicit long-range electrostatics. PET-MAD's energies favour large dipoles more than r²SCAN's do, so it probably exaggerates differences between layers. The slab's free faces can set its gap. The melt's height is fixed by an assumed volume for each oxide, which the added thickness mostly repeats.", "note": "This is one small glass. Its step scatters from glass to glass by 0.6 to 1.2 V, depending on the layer, so only the mean of many is a prediction. A state's shares are as the DFT code divides it among the atoms, and another division would give other shares.", "zero_of_the_shifts": "The blank only adds HfO₂ to HfO₂, which should shift nothing, yet its vacuum step lies 0.26 ± 0.05 V from that of the stack with no layer, for an unknown cause. So the zero of these shifts is unsure by about that much, and those from the blank were mostly more negative than the measured ones.", "threshold_shift_of_all_cells_V": {"mean": -0.339, "standard_error": 0.064, "cells": 125, "mean_from_the_stack_with_no_layer": -0.081}, "r2SCAN": {"vacuum_step_hafnia_less_silica_eV": -1.908, "slab_gap_eV": 1.543, "highest_filled_state_shares": {"Si": 0.02, "O": 0.92, "Hf": 0.02, "U": 0.01, "La": 0.03}, "lowest_empty_state_shares": {"Si": 0.0, "O": 0.12, "Hf": 0.0, "U": 0.88, "La": 0.0}, "threshold_shift_V": 0.075, "largest_force_left_eV_per_angstrom": 1.777, "dopants": {"La": {"effective_coordination_number": 5.18, "oxygen_bond_angstrom": 2.391, "share_of_its_oxygens_on_Si": 0.6, "share_of_its_oxygens_on_Hf": 0.4}, "U": {"effective_coordination_number": 5.51, "oxygen_bond_angstrom": 2.089, "share_of_its_oxygens_on_Si": 0.2, "share_of_its_oxygens_on_Hf": 0.55}}, "Si_O_Si_bridges": 39, "oxygens_on_one_Si": 18, "O_O_bonds": 0}, "structure_from_the_learned_potentials": {"cell_angstrom": [10.5, 10.5, 30.0], "elements": "Si O O O O Si O Si O O O O O O O O Si O O O O Si Si O Si Si Si Si O O O O O O O O O Si O O O Si Si O O O Si O Si Si Si Si O O Si O O O O O O O Si Si O O Si Si O Si O O Hf O O O Hf O O Hf O Hf Hf Hf O O O Hf Hf Hf O O O O O O O O O O O Hf O Hf Hf O O O Hf Hf O Hf O Hf O O O O O Hf Hf O O O O O Hf O O O O Hf Hf O Hf O O O O O O O Hf Hf U O O U O O O O O La U O O La O La La U O O O O O O O O", "tags": "11111001100110100000000001110111011111111100100110011011011010110000000121211111112121121212121212212222112111111121222221222111221221112222122211111111111111111111111111", "positions_angstrom": [[5.318, 10.05, 14.382], [7.949, 2.775, 13.495], [9.492, 0.585, 11.696], [5.286, 8.933, 13.193], [4.033, 10.492, 10.326], [8.188, 0.898, 6.774], [1.486, 5.811, 5.125], [2.671, 9.91, 11.01], [7.662, 9.318, 12.554], [5.612, 6.841, 7.121], [10.018, 4.666, 8.384], [1.234, 7.602, 14.15], [9.353, 7.715, 15.166], [2.063, 1.444, 7.745], [8.886, 9.025, 10.225], [3.98, 1.221, 5.796], [5.26, 0.381, 6.367], [0.76, 6.857, 7.44], [5.217, 0.581, 7.967], [10.128, 4.132, 5.878], [8.543, 2.496, 7.1], [6.962, 6.324, 7.92], [1.515, 7.2, 6.034], [6.756, 0.891, 5.962], [4.861, 9.972, 9.076], [6.633, 8.077, 12.882], [10.101, 1.886, 10.934], [8.322, 3.857, 12.271], [9.312, 0.175, 5.799], [2.454, 0.288, 12.355], [6.551, 7.119, 11.57], [7.125, 7.224, 14.168], [3.102, 7.544, 6.248], [3.922, 10.191, 15.106], [7.251, 1.715, 15.914], [2.596, 8.362, 11.294], [6.29, 9.45, 9.679], [0.213, 3.216, 17.312], [1.523, 10.346, 9.933], [10.36, 1.635, 9.34], [6.482, 5.646, 9.339], [6.731, 2.237, 14.466], [1.259, 4.335, 5.838], [4.125, 8.691, 8.382], [3.44, 2.748, 12.43], [7.865, 5.227, 7.054], [2.407, 1.551, 6.114], [1.068, 6.748, 17.668], [10.414, 8.499, 14.2], [0.943, 5.465, 8.261], [9.067, 4.085, 7.133], [7.753, 9.152, 9.069], [5.935, 3.686, 14.655], [0.387, 9.993, 7.664], [9.02, 9.553, 11.747], [6.92, 4.483, 11.72], [1.448, 0.438, 5.418], [9.011, 3.065, 11.051], [1.754, 1.962, 14.284], [7.754, 7.709, 8.353], [0.94, 2.345, 11.706], [8.077, 10.421, 8.119], [6.12, 5.685, 10.931], [2.074, 1.805, 12.741], [0.643, 8.482, 5.481], [5.111, 9.277, 6.042], [0.287, 9.986, 6.041], [4.492, 8.036, 6.926], [2.027, 2.975, 5.381], [0.948, 0.635, 8.665], [1.867, 4.512, 7.341], [1.461, 5.734, 9.726], [8.478, 9.768, 23.337], [0.651, 5.979, 20.438], [4.598, 9.761, 24.823], [3.546, 2.719, 21.195], [2.214, 6.515, 19.148], [3.49, 9.803, 21.167], [3.481, 1.092, 19.168], [7.496, 8.096, 16.116], [9.913, 1.876, 16.861], [4.764, 8.066, 20.761], [0.644, 1.007, 24.434], [2.351, 9.828, 19.186], [7.363, 1.019, 23.054], [8.629, 2.774, 21.283], [8.608, 9.533, 17.285], [5.895, 1.014, 24.447], [10.244, 10.463, 16.67], [3.236, 6.252, 23.343], [8.731, 7.942, 19.418], [1.789, 9.754, 24.861], [7.333, 3.949, 17.134], [4.598, 6.256, 24.825], [4.957, 2.771, 17.187], [1.79, 6.252, 24.862], [8.494, 6.43, 17.266], [7.043, 6.268, 24.875], [1.793, 2.753, 24.861], [4.535, 5.963, 14.239], [4.648, 4.512, 22.859], [0.646, 8.005, 24.438], [4.644, 1.009, 22.862], [0.645, 4.505, 24.437], [7.673, 9.683, 19.258], [6.22, 6.305, 16.386], [4.601, 2.764, 24.816], [2.917, 4.507, 19.468], [9.798, 4.424, 20.715], [10.06, 7.727, 20.821], [1.207, 8.412, 19.967], [4.868, 1.03, 20.646], [5.857, 2.704, 20.091], [2.005, 2.656, 19.644], [9.891, 1.019, 22.85], [10.487, 3.561, 18.898], [9.895, 8.013, 22.854], [4.648, 8.004, 22.865], [9.848, 9.768, 24.808], [5.895, 4.514, 24.449], [8.481, 6.268, 23.343], [10.41, 4.352, 16.214], [7.366, 8.016, 23.057], [7.044, 2.766, 24.869], [7.041, 9.766, 24.866], [8.972, 9.804, 21.109], [4.641, 4.535, 20.555], [1.584, 10.123, 17.34], [2.117, 1.004, 23.046], [9.849, 6.262, 24.816], [5.46, 4.953, 18.709], [8.479, 2.769, 23.338], [3.234, 9.755, 23.344], [5.8, 1.067, 13.844], [9.807, 1.226, 20.772], [6.074, 9.72, 20.631], [9.893, 4.516, 22.853], [2.122, 8.003, 23.053], [7.366, 4.521, 23.059], [2.118, 4.504, 23.048], [8.531, 1.056, 19.16], [9.851, 2.764, 24.81], [5.897, 8.012, 24.452], [3.234, 2.756, 23.339], [6.893, 2.272, 17.964], [4.585, 5.366, 11.321], [6.443, 9.561, 15.451], [4.058, 4.474, 13.234], [1.782, 2.78, 17.533], [0.702, 2.865, 21.147], [2.187, 5.155, 13.165], [9.221, 4.99, 12.973], [3.617, 8.136, 19.097], [3.106, 1.495, 16.036], [4.916, 4.806, 16.57], [6.064, 6.477, 20.582], [3.487, 5.979, 17.259], [8.394, 5.145, 15.124], [6.136, 0.557, 18.461], [1.212, 6.69, 11.695], [1.651, 5.93, 15.657], [7.334, 6.27, 18.868], [6.57, 8.112, 18.243], [3.559, 6.334, 21.166], [3.382, 3.99, 15.397], [8.144, 4.595, 19.452], [10.471, 10.007, 14.798], [10.091, 8.611, 12.557], [0.957, 0.746, 19.735], [8.766, 6.196, 21.303]]}, "structure_after_r2SCAN": {"cell_angstrom": [10.5, 10.5, 30.0], "elements": "Si O O O O Si O Si O O O O O O O O Si O O O O Si Si O Si Si Si Si O O O O O O O O O Si O O O Si Si O O O Si O Si Si Si Si O O Si O O O O O O O Si Si O O Si Si O Si O O Hf O O O Hf O O Hf O Hf Hf Hf O O O Hf Hf Hf O O O O O O O O O O O Hf O Hf Hf O O O Hf Hf O Hf O Hf O O O O O Hf Hf O O O O O Hf O O O O Hf Hf O Hf O O O O O O O Hf Hf U O O U O O O O O La U O O La O La La U O O O O O O O O", "tags": "11111001100110100000000001110111011111111100100110011011011010110000000121211111112121121212121212212222112111111121222221222111221221112222122211111111111111111111111111", "positions_angstrom": [[5.531, 10.114, 14.496], [8.062, 2.895, 13.433], [9.525, 0.635, 11.613], [5.418, 8.934, 13.378], [4.061, 10.645, 10.29], [8.188, 0.898, 6.774], [1.486, 5.811, 5.125], [2.732, 10.017, 10.985], [7.664, 9.441, 12.396], [5.612, 6.841, 7.121], [10.018, 4.666, 8.384], [1.586, 8.192, 13.846], [9.904, 7.787, 15.06], [2.063, 1.444, 7.745], [8.925, 9.047, 10.14], [3.98, 1.221, 5.796], [5.26, 0.381, 6.367], [0.76, 6.857, 7.44], [5.217, 0.581, 7.967], [10.128, 4.132, 5.878], [8.543, 2.496, 7.1], [6.962, 6.324, 7.92], [1.515, 7.2, 6.034], [6.756, 0.891, 5.962], [4.861, 9.972, 9.076], [6.778, 8.159, 12.904], [10.154, 1.954, 10.932], [8.363, 3.928, 12.159], [9.312, 0.175, 5.799], [2.424, 0.316, 12.37], [6.576, 7.131, 11.662], [7.595, 7.459, 14.132], [3.102, 7.544, 6.248], [4.215, 10.285, 15.378], [7.425, 2.002, 15.863], [2.853, 8.454, 11.179], [6.28, 9.428, 9.684], [0.652, 3.716, 17.037], [1.523, 10.347, 9.945], [10.447, 1.713, 9.352], [6.468, 5.693, 9.358], [6.844, 2.367, 14.386], [1.259, 4.335, 5.838], [4.125, 8.691, 8.382], [3.289, 2.703, 13.193], [7.865, 5.227, 7.054], [2.407, 1.551, 6.114], [1.445, 7.431, 17.588], [10.634, 8.782, 13.978], [0.943, 5.465, 8.261], [9.067, 4.085, 7.133], [7.736, 9.152, 9.043], [5.857, 3.689, 14.454], [0.387, 9.993, 7.664], [9.047, 9.617, 11.632], [6.926, 4.506, 11.681], [1.448, 0.438, 5.418], [9.042, 3.114, 10.965], [1.375, 1.569, 14.545], [7.754, 7.709, 8.353], [0.911, 2.391, 11.874], [8.077, 10.421, 8.119], [6.137, 5.74, 10.942], [1.914, 1.726, 12.986], [0.643, 8.482, 5.481], [5.111, 9.277, 6.042], [0.287, 9.986, 6.041], [4.492, 8.036, 6.926], [2.027, 2.975, 5.381], [0.948, 0.635, 8.665], [1.867, 4.512, 7.341], [1.488, 5.711, 9.72], [8.885, 10.239, 23.06], [1.057, 6.451, 20.233], [5.004, 10.232, 24.546], [3.926, 3.131, 20.91], [2.652, 6.994, 18.984], [3.919, 10.29, 20.902], [3.847, 1.47, 18.844], [8.051, 8.462, 16.012], [10.054, 2.59, 16.579], [5.164, 8.595, 20.485], [1.05, 1.478, 24.156], [2.646, 10.27, 18.793], [7.77, 1.49, 22.776], [9.036, 3.249, 21.012], [9.082, 10.047, 16.996], [6.302, 1.485, 24.17], [10.565, 11.194, 16.175], [3.642, 6.724, 23.065], [9.191, 8.433, 19.136], [2.195, 10.226, 24.584], [7.525, 4.42, 16.703], [5.004, 6.727, 24.547], [5.299, 3.27, 17.142], [2.196, 6.723, 24.584], [8.841, 6.77, 17.143], [7.449, 6.739, 24.598], [2.199, 3.224, 24.583], [4.882, 6.2, 14.276], [5.054, 4.983, 22.582], [1.052, 8.476, 24.161], [5.05, 1.48, 22.584], [1.051, 4.976, 24.16], [8.132, 10.171, 18.994], [6.517, 6.821, 16.356], [5.007, 3.235, 24.539], [3.3, 4.932, 19.22], [10.2, 4.878, 20.414], [10.492, 8.193, 20.559], [1.674, 8.917, 19.871], [5.26, 1.424, 20.322], [6.23, 3.182, 19.887], [2.397, 3.076, 19.368], [10.297, 1.49, 22.573], [11.012, 4.148, 18.607], [10.302, 8.484, 22.577], [5.054, 8.475, 22.588], [10.254, 10.239, 24.531], [6.301, 4.986, 24.172], [8.887, 6.739, 23.065], [11.028, 4.923, 15.975], [7.772, 8.487, 22.78], [7.45, 3.237, 24.592], [7.447, 10.237, 24.589], [9.365, 10.282, 20.831], [4.975, 4.948, 20.348], [1.767, 10.644, 17.017], [2.523, 1.476, 22.768], [10.256, 6.734, 24.538], [5.882, 5.419, 18.562], [8.885, 3.24, 23.061], [3.64, 10.226, 23.067], [5.905, 1.136, 13.886], [10.211, 1.688, 20.52], [6.508, 10.168, 20.407], [10.299, 4.987, 22.576], [2.528, 8.474, 22.775], [7.772, 4.992, 22.781], [2.524, 4.975, 22.77], [8.935, 1.578, 18.889], [10.258, 3.235, 24.533], [6.303, 8.483, 24.174], [3.64, 3.227, 23.062], [7.258, 2.831, 17.844], [4.595, 5.396, 11.374], [6.81, 9.786, 15.413], [4.145, 4.647, 13.328], [2.114, 2.983, 17.264], [1.09, 3.33, 20.858], [2.356, 5.461, 13.211], [9.304, 5.097, 12.73], [4.012, 8.642, 18.827], [3.594, 1.893, 15.779], [5.266, 5.315, 16.424], [6.493, 6.99, 20.402], [3.829, 6.474, 17.149], [8.934, 5.438, 14.936], [6.502, 1.096, 18.38], [1.406, 6.887, 11.545], [2.064, 6.745, 15.552], [7.729, 6.723, 18.769], [6.998, 8.604, 18.1], [3.962, 6.811, 20.878], [3.528, 4.398, 15.373], [8.538, 4.913, 19.093], [10.289, 10.233, 14.497], [10.132, 8.666, 12.411], [1.36, 1.184, 19.522], [9.121, 6.637, 20.958]]}, "run_times": ["melt and quench of 2 cells with the learned potential PET-MAD, 64 runs (170 atoms): 2,102 to 7,234 s each on 4 vCPUs (AMD EPYC, Intel Xeon).", "r²SCAN relaxation, 128 runs (170 atoms): 391 to 4,549 s each on 16 vCPUs (AMD EPYC, Intel Xeon).", "HSE06 single point, 4 runs (170 atoms): 601 to 2,364 s each on 16 vCPUs (AMD EPYC, Intel Xeon)."]}